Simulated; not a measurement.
{"formula": "Sn2P2Se6", "space_group": "P2_1/c", "property": "the gap in a hybrid whose share of exact exchange follows the crystal's screening", "method": {"name": "a dielectric-dependent hybrid, starting from the crystal as relaxed in r²SCAN+rVV10", "program": "dft", "run_in": "DD-r²SCANH with spin–orbit coupling", "in_general": "DD-r²SCANH is r²SCAN with a share 1/ε∞ of exact exchange at every range. Elements beyond Ni bring spin–orbit coupling, except beside some lanthanides. Zero-point motion, narrowing wide gaps by up to 1 eV, is omitted. Allowing for both, over 39 solids (Riemelmoser et al., 2026, Nat. Commun. 17, 8323) its mean error was 0.1 eV for gaps under 4.5 eV and 0.4 above. HSE06 rivals it only below 2 eV. The DFT code gives the permittivity and the levels, and our own scripts find the band edges among them.", "caveats": ["This hybrid has no fitted number, but its authors chose r²SCAN as its base by agreement with measured band gaps, and this crystal may have been among those compared."]}, "values": {"band_gap_by_DD-r²SCANH_in_eV": 1.79, "excess_of_the_least_direct_gap_over_the_band_gap_by_DD-r²SCANH_in_eV": 0.16, "electronic_permittivity_by_r²SCAN": 9.98}, "structure": {"cell": {"a": 6.852, "b": 7.673, "c": 11.909, "beta": 124.36}, "sites": [["Sn", "4e", 0.2482, 0.128, 0.2891], ["P", "4e", 0.1224, 0.6062, 0.0673], ["Se", "4e", 0.1048, 0.1881, 0.9412], ["Se", "4e", 0.2912, 0.6985, 0.9646], ["Se", "4e", 0.3783, 0.0065, 0.7669]], "relaxed_in": "r²SCAN+rVV10", "starting_structure": "a measured one from the Crystallography Open Database"}, "notes_on_the_results": {"notes": ["The DFT code calculated the crystal as relaxed in r²SCAN+rVV10, with no atom moved, in the dielectric-dependent hybrid DD-r²SCANH, which here is r²SCAN with 10.0% exact exchange at every range.", "That share is the inverse of the electronic permittivity, which by perturbation theory in r²SCAN is 9.98, the mean of the principal values 9.42, 9.94 and 10.56.", "Band gap in DD-r²SCANH, with spin–orbit coupling: 1.79 eV, indirect, from a point near k = (0, 0.3, 0) to a point near k = (0.42, 0, −0.75). The least direct gap is 1.95 eV, at a point near k = (0.43, 0.02, −0.7). Without the coupling the band gap is 1.82 eV. The change that the coupling makes was found on a coarser k-mesh. Here k is in the reciprocal axes of the conventional cell."]}, "run_times": {"this_calculation": ["r²SCAN DFPT permittivity and Born charges with their ground state (20 atoms, 36 k-points, further k-points of its own for the field's response): 3.1 min on 16 vCPUs (AMD EPYC).", "r²SCANh single point with band energies (20 atoms, 36 k-points, bands at 12 k-points): 7.9 min on 32 vCPUs (Intel Xeon).", "r²SCANh single point with band energies (20 atoms, 8 k-points, bands at 10 k-points): 3.8 min on 16 vCPUs (Intel Xeon).", "r²SCAN+SOC single point with band energies (20 atoms, 12 k-points, with a search for the band edges over many further k-points): 28 s on 16 vCPUs (Intel Xeon).", "r²SCANh+SOC single point with band energies (20 atoms, 8 k-points, bands at 4 k-points): 11 min on 32 vCPUs (Intel Xeon).", "Together these used 12 vCPU-hours."]}}